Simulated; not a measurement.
{"formula": "CsLaS2", "space_group": "R-3m", "property": "relaxed structure and formation energy", "method": {"name": "r²SCAN+rVV10", "program": "dft", "known_error": "On compounds with a large volume per atom in our tests, it missed measured formation enthalpies by 0.06 eV per atom and volumes by 1.7% on average. Its competing phases and elements may have used any of our builds. Put on one zero, their energies agreed within 0.13 meV per atom in nine of ten, but about one magnetic run in fifty ended in another state."}, "notes": ["A learned potential took the relaxation's first steps, and DFT finished it. No distortion of lower symmetry was looked for, except any that an order of spins or orbitals brings, so the crystal may be unstable against one.", "The hull is built from a list of measured and predicted phases of these elements, in the same method. Most of those were relaxed by a learned potential and then loosely by DFT, which in a few left the potential's cell as it was.", "The formation energy is relative to bcc Cs, double hcp La and orthorhombic S₈.", "The gap in r²SCAN+rVV10 is typically 20 to 30% too narrow, by our tests."], "caution": "Some of these results are doubtful; see the notes after them.", "structure": {"cell": {"a": 4.31, "c": 24.087}, "sites": [["Cs", "3a", 0, 0, 0], ["La", "3b", 0, 0, 0.5], ["S", "6c", 0, 0, 0.2298]], "relaxed_in": "r²SCAN+rVV10", "before_relaxation": {"source": "a calculated one from the Materials Project", "space_group": "R-3m", "cell": {"a": 4.332, "c": 24.302}, "sites": [["Cs", "3a", 0, 0, 0], ["La", "3b", 0, 0, 0.5], ["S", "6c", 0, 0, 0.2291]]}}, "values": {"formation_energy_eV_per_atom": -2.194, "energy_above_hull_meV_per_atom": 0, "cohesive_energy_eV_per_atom": 4.98, "band_gap_eV": 2.76, "gap_is_direct": false, "least_direct_gap_eV": 2.93, "density_g_per_cm3": 4.32, "volume_Å3_per_atom": 32.29, "magnetic_order": "none", "dimensions_of_bonding": 3, "is_polar": false, "nearest_neighbours_Å": {"La–S": 2.92, "Cs–S": 3.52}, "neighbours": {"Cs": "6 S at 3.52 Å [CsS₆ octahedron, angles 75 to 105°]", "La": "6 S at 2.92 Å [LaS₆ octahedron, angles 85 to 95°]", "S": "3 La at 2.92 Å and 3 Cs at 3.52 Å"}, "lowest_mixture_of_other_formulas": [{"formula": "La2S3", "space_group": "Pnma", "share_of_atoms": 0.625, "formation_energy_eV_per_atom": -2.538, "structure_is_from": "the Materials Project"}, {"formula": "Cs2S", "space_group": "Pnma", "share_of_atoms": 0.375, "formation_energy_eV_per_atom": -1.279, "structure_is_from": "the Materials Project"}], "energy_above_that_mixture_meV_per_atom": -128}, "notes_on_the_results": {"notes": ["Through its 6 S, La shares edges with 6 La. That count leaves out Cs.", "Another structure of this formula, one built by analogy with a form of CsPrS₂, in space group P6_3/mmc, lies 2 meV per atom below the crystal, which counts as a tie, and has nearly the same volume.", "The relaxed crystal is itself among the listed phases, one from the Materials Project, and the Materials Project or the COD lists a sample in its space group.", "No moments survive from a start with parallel spins.", "The band gap is indirect, from Γ to the zone-boundary point k = (0, 0.5, 1). The least direct gap lies at the zone-boundary point k = (0, 0.5, 1). Here k is in the reciprocal axes of the conventional cell."]}, "run_times": {"relaxation_and_ground_state": ["r²SCAN+rVV10 single point, 2 runs (4 atoms): 7 s (81 k-points, spin-polarised) and 8 s (338 k-points) on 4 vCPUs (AMD EPYC).", "r²SCAN+rVV10 relaxation (4 atoms, 81 k-points, 4 steps): 7 s on 4 vCPUs (AMD EPYC).", "r²SCAN+rVV10 single point with band energies, 3 runs (4 atoms, 81 k-points): from 4 s (bands at 23 k-points) to 5 s (bands at 51 k-points) on 4 vCPUs (AMD EPYC), summing to 13 s.", "Together these used 2.3 vCPU-minutes."]}}